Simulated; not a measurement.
{"material": "amorphous AlN", "defect": "Ni in place of Al", "method": "These results are calculated by density functional theory, in the hybrid HSE06 unless a key names another functional. The film is modelled by 6 periodic cells, with no surface, which were chosen from 12 for a low energy and a wide gap. First the learned potential PET-MAD-S 1.6 quenched them from the melt at about 100 K/ps, with springs to keep hot anions from pairing. r²SCAN then aged each by keeping whichever of over 100 local disturbances lowered it, and r²SCAN+rVV10 relaxed it to zero stress. Plain r²SCAN then relaxed its atoms once more. Each site is a random Al atom of a cell. The film only relaxes about the defect, and isn't melted or annealed with it, so an impurity that was there during growth may be bonded otherwise. Our plane-wave PAW DFT code relaxed each charge at fixed volume and spin, first in r²SCAN (500 eV) from distorted starts and from the neighbouring charges' structures, and then in HSE06 (450 eV) from the best of those, at the k-point (¼, ¼, ¼), with Γ too for the band edges. Spin–orbit coupling and zero-point motion are left out. Charged cells have Kumagai and Oba's correction, and vertical levels that of Gake et al., both in our own code, with the film's dielectric constants from perturbation theory in r²SCAN, at Γ in one to three of its cells.", "known_error": "In our tests, mostly on vacancies, H and main-group guests in oxides and nitrides, a site's thermodynamic level in HSE06 moved by 0.05 eV in VASP at the same structures (root mean square), by 0.2 in a cell four times as large, and by 0.2 with 60% more starts, which moved a mean of six sites by 0.1. Most hardly moved, and a few by 1 eV or more. Those starts moved HSE06's vertical levels by 0.4 eV, and formation energies in both HSE06 and r²SCAN by 0.2, apart from two sites in Si₃N₄. Where we compared them, HSE06's gaps of such cells lay from about 1.5 eV under measured ones (SiO₂ and AlN) to about 1 over (Nb₂O₅), so whether a level near an edge is in a real film's gap isn't settled.", "check_against_measurements": "We found no measured level of an identified defect in an amorphous nitride. In HSE06, eleven vertical levels in amorphous oxides were 0.9 eV from measured absorption, photoemission and detrapping energies (root mean square), which misses our bar of 0.6, though an absorption also has the attraction that these leave out. The error in a change was 1.2 eV, against 2.1 for predicting none. HSE06's thermodynamic levels in two silicate glasses failed against redox potentials in melts: under 80% of pairs were in order, and changes were worse than predicting none. A melt compensates each charge and these cells don't, and the errors follow the defect's charge, by about 1 eV for each unit.", "definitions": "A level is the Fermi level at which two relaxed charges are equal in energy, whatever barrier lies between them. A vertical level keeps the atoms of its first charge, and has no attraction between electron and hole. Each method's edges are its own highest filled and lowest empty levels of the same cell with nothing added. They can be tail states, and they and the film's own traps can lie on the miscoordinated atoms that a fast quench leaves. U is the level at which a charge gains an electron less that at which it loses one. It is given only at sites where every carrier is on or beside the defect, and the spin on the Ni changes in both steps with no bond between anions made or broken, so its mean needn't be the difference of the mean levels. A carrier counts as spread if under about half of it lies in a sphere of 15 atoms' volume. So small a cell can't hold a shallow, hydrogen-like state. A state with no unpaired electron is spin-restricted. Each method has its own state of each charge, which is the lowest that it found, except that one with a spread carrier has to be 0.7 eV lower to count, and one with a carrier trapped elsewhere 0.5 eV. Charges that weren't tried can be lower, as the film itself can trap further carriers. A bond is any contact within 0.45 Å of the covalent radii's sum that no third atom bridges at over 80°. Formation energies have the Fermi level at the method's own valence edge, and exchange atoms with fcc Ni and fcc Al. They leave out what the glass itself gained, where undoing the defect shows a gain. If the Ni held all the change, its formal valence would be the charge plus 3. An atom's spin or share is that in its Voronoi cell.", "charges_tried": ["+1", "0", "−1", "−2"], "site": "3 of 6", "place_angstrom": [3.13, 6.24, 6.01], "bonds_of_the_Al_that_was_there_in_r2scan": "N at 1.87, N at 1.90, N at 1.92, N at 1.95 Å", "the_host_cells_atoms_by_number_of_bonds_in_r2scan": {"Al": {"4": 52, "5": 2}, "N": {"3": 3, "4": 48, "5": 3}}, "structure_before_relaxing_made_from_the_r2scan_host": {"lattice_angstrom": [[10.705, 0.008, -0.05], [0.007, 10.596, -0.036], [-0.052, -0.034, 10.426]], "positions_angstrom": {"Al1": [0.18, 5.6, 6.19], "Al2": [9.74, 8.95, 0.03], "Al3": [0.81, 7.41, 4.49], "Al4": [8.64, 6.79, 5.51], "Al5": [7.85, 10.58, 8.71], "Al6": [9.98, 5.23, 3.28], "Al7": [3.62, 3.82, 0.92], "Al8": [7.0, 4.4, 2.62], "Al9": [1.84, 9.58, 0.05], "Al10": [10.07, 8.92, 7.12], "Al11": [5.59, 8.86, 8.34], "Al12": [6.46, 2.64, 7.84], "Al13": [5.96, 7.33, 3.9], "Al14": [3.19, 8.7, 2.7], "Al15": [0.47, 6.68, 9.17], "Al16": [4.3, 9.15, 5.43], "Al17": [2.91, 1.41, 4.51], "Al18": [7.41, 5.04, 7.98], "Al19": [2.12, 4.31, 3.84], "Al20": [-0.01, 2.29, 3.28], "Al21": [10.33, 1.39, 9.77], "Al22": [5.8, 7.03, 6.64], "Al23": [6.03, 1.78, 0.34], "Al24": [1.86, 9.56, 5.66], "Al25": [9.73, 3.55, 8.34], "Al26": [4.44, 5.4, 8.62], "Al27": [6.27, 4.8, 10.29], "Al28": [8.94, 8.24, 2.96], "Al29": [2.64, 1.92, 9.81], "Al30": [7.32, 9.58, 5.58], "Al31": [3.19, 8.3, 8.06], "Al32": [1.85, 4.06, 8.41], "Al33": [8.57, 0.94, 3.85], "Al34": [0.53, 4.23, 0.77], "Al35": [9.81, 0.95, 6.47], "Al36": [1.28, 0.94, 7.89], "Al37": [5.68, 10.45, 3.06], "Al38": [5.76, 1.91, 4.73], "Al39": [8.4, 3.54, 5.39], "Al40": [3.64, 7.24, 0.07], "Al41": [3.62, 3.23, 6.63], "Al42": [4.62, 9.96, 0.2], "Al43": [8.93, 6.2, 0.75], "Al44": [4.25, 5.97, 2.02], "Al45": [0.58, 10.03, 2.76], "Al46": [4.13, 0.78, 7.37], "Al47": [8.62, 3.26, 1.11], "Al48": [0.91, 7.22, 1.64], "Al49": [5.06, 4.71, 4.13], "Al50": [3.23, 1.11, 2.06], "Al51": [6.83, 8.67, 0.51], "Al52": [8.11, 7.39, 8.66], "Al53": [8.48, 0.32, 1.46], "N54": [9.85, 3.17, 10.23], "N55": [0.58, 10.27, 6.71], "N56": [6.72, 3.4, 0.99], "N57": [0.59, 3.99, 2.74], "N58": [9.0, 1.91, 2.27], "N59": [4.45, 5.41, 0.15], "N60": [7.79, 5.81, 9.69], "N61": [6.46, 10.6, 1.27], "N62": [7.19, 8.9, 9.14], "N63": [4.9, 6.19, 5.27], "N64": [6.61, 1.32, 9.07], "N65": [4.46, 1.24, 3.45], "N66": [10.4, 7.02, 3.04], "N67": [0.54, 9.0, 1.15], "N68": [2.75, 3.11, 5.08], "N69": [5.2, 2.13, 6.54], "N70": [2.11, 7.81, 9.44], "N71": [4.82, 8.82, 3.64], "N72": [5.82, 8.92, 6.45], "N73": [8.43, 8.01, 1.15], "N74": [1.66, 8.97, 3.89], "N75": [5.11, 8.23, 0.43], "N76": [7.69, 7.96, 4.39], "N77": [6.9, 0.4, 4.43], "N78": [9.37, 5.09, 5.05], "N79": [5.91, 5.89, 2.78], "N80": [3.18, 10.01, 1.32], "N81": [4.1, 2.0, 0.57], "N82": [2.02, 3.67, 10.25], "N83": [10.42, 1.91, 7.93], "N84": [4.74, 7.16, 8.19], "N85": [9.12, 0.07, 10.19], "N86": [3.3, 0.11, 5.81], "N87": [2.81, 7.11, 1.82], "N88": [0.28, 5.02, 7.99], "N89": [6.64, 3.56, 4.31], "N90": [1.51, 1.14, 3.07], "N91": [8.14, 3.51, 7.27], "N92": [2.87, 8.1, 6.28], "N93": [10.35, 7.49, 5.97], "N94": [7.57, 6.6, 7.03], "N95": [9.39, 10.05, 2.99], "N96": [3.17, 4.89, 7.42], "N97": [8.66, 4.9, 2.04], "N98": [3.66, 4.38, 2.74], "N99": [1.35, 0.59, 9.76], "N100": [5.85, 4.27, 8.54], "N101": [9.58, 2.03, 4.94], "N102": [4.12, 9.98, 8.68], "N103": [2.76, 2.12, 7.95], "N104": [9.89, 8.01, 8.79], "N105": [0.11, 6.04, 0.43], "N106": [8.57, 10.18, 6.89], "N107": [1.65, 5.79, 4.98], "Ni108": [3.13, 6.24, 6.01]}}, "gap_in_hse06_ev": 3.42, "gap_in_r2scan_ev": 2.65, "levels": [{"charges": "+1/0", "above_valence_edge_in_hse06_ev": 0.56, "below_conduction_edge_in_hse06_ev": 2.86, "above_valence_edge_in_r2scan_ev": -0.34, "notes_on_hse06": ["Here a carrier lies mainly on the film's atoms beyond the defect's first neighbours at charge +1, in a trap that the film has anyway or that the defect made."]}, {"charges": "0/−1", "above_valence_edge_in_hse06_ev": 0.98, "below_conduction_edge_in_hse06_ev": 2.45, "above_valence_edge_in_r2scan_ev": 0.8}, {"charges": "−1/−2", "above_valence_edge_in_hse06_ev": 3.23, "below_conduction_edge_in_hse06_ev": 0.19, "above_valence_edge_in_r2scan_ev": 2.39}], "vertical_levels": [{"from_charge": "0", "to_charge": "−1", "above_valence_edge_in_hse06_ev": 1.67, "below_conduction_edge_in_hse06_ev": 1.75}, {"from_charge": "−1", "to_charge": "−2", "above_valence_edge_in_hse06_ev": 4.13, "below_conduction_edge_in_hse06_ev": -0.71, "notes_on_hse06": ["Here it lies within the conduction band."]}, {"from_charge": "−2", "to_charge": "−1", "above_valence_edge_in_hse06_ev": 1.97, "below_conduction_edge_in_hse06_ev": 1.46}], "u_by_charge_in_hse06_ev": {"−1": 2.26}, "states_in_hse06": [{"charge": "+1", "unpaired_electrons": 2, "carriers": "some trapped elsewhere in the film", "lowest_of_the_charges_tried_at_fermi_levels": "below 0.56 eV", "formation_energy_in_r2scan_ev": 5.23, "correction_included_in_hse06_ev": 0.26, "bonds_of_the_added_Ni": "N at 1.91, N at 1.95, N at 1.96, N at 1.98 Å", "atoms_with_most_spin": [{"atom": "Ni108", "spin": 1.97}, {"atom": "N75", "spin": -0.76, "from_the_added_atom_angstrom": 5.5, "bonds": "Al at 1.85, Al at 1.87, Al at 1.91 Å"}, {"atom": "N107", "spin": 0.26, "from_the_added_atom_angstrom": 1.9, "bonds": "Al at 1.90, Ni at 1.91, Al at 1.92, Al at 1.93 Å"}, {"atom": "N63", "spin": 0.22, "from_the_added_atom_angstrom": 2.0, "bonds": "Al at 1.85, Al at 1.94, Ni at 1.96, Al at 2.04 Å"}], "other_minima": [{"uncorrected_energy_over_this_in_hse06_ev": 0.0, "unpaired_electrons": 4}, {"uncorrected_energy_over_this_in_hse06_ev": 0.92, "unpaired_electrons": 0, "carriers": "on or beside the defect"}], "unpaired_electrons_tried_in_either_method": [0, 2, 4], "starts": {"HSE06": 3, "r²SCAN": 18}, "largest_force_ev_per_angstrom": 0.024, "relaxed_positions_of_atoms_that_moved_over_0.15_angstrom": {"Al42": [4.61, 10.14, 0.07], "Al49": [4.89, 4.54, 4.17], "N68": [3.19, 3.28, 4.96]}}, {"charge": "0", "unpaired_electrons": 3, "carriers": "on or beside the defect", "lowest_of_the_charges_tried_at_fermi_levels": "above 0.56 eV and below 0.98 eV", "formation_energy_in_r2scan_ev": 4.89, "bonds_of_the_added_Ni": "N at 1.91, N at 1.94, N at 1.97, N at 1.98 Å", "atoms_with_most_spin": [{"atom": "Ni108", "spin": 1.97}, {"atom": "N107", "spin": 0.26, "from_the_added_atom_angstrom": 1.9, "bonds": "Al at 1.89, Ni at 1.91, Al at 1.92, Al at 1.92 Å"}, {"atom": "N92", "spin": 0.2, "from_the_added_atom_angstrom": 1.9, "bonds": "Al at 1.82, Al at 1.87, Ni at 1.94, Al at 1.95 Å"}, {"atom": "N63", "spin": 0.19, "from_the_added_atom_angstrom": 2.0, "bonds": "Al at 1.84, Al at 1.87, Ni at 1.97, Al at 2.04 Å"}], "other_minima": [{"uncorrected_energy_over_this_in_hse06_ev": 0.07, "unpaired_electrons": 3, "carriers": "some trapped elsewhere in the film"}, {"uncorrected_energy_over_this_in_hse06_ev": 0.11, "unpaired_electrons": 1, "carriers": "some trapped elsewhere in the film"}, {"uncorrected_energy_over_this_in_hse06_ev": 0.13, "unpaired_electrons": 1}, {"uncorrected_energy_over_this_in_hse06_ev": 0.37, "unpaired_electrons": 1}], "unpaired_electrons_tried_in_either_method": [1, 3], "starts": {"HSE06": 5, "r²SCAN": 12}, "largest_force_ev_per_angstrom": 0.023}, {"charge": "−1", "unpaired_electrons": 2, "carriers": "on or beside the defect", "lowest_of_the_charges_tried_at_fermi_levels": "above 0.98 eV and below 3.23 eV", "formation_energy_in_r2scan_ev": 5.69, "correction_included_in_hse06_ev": 0.12, "bonds_of_the_added_Ni": "N at 1.97, N at 2.01, N at 2.05, N at 2.08 Å", "atoms_with_most_spin": [{"atom": "Ni108", "spin": 1.7}], "unpaired_electrons_tried_in_either_method": [0, 2], "starts": {"HSE06": 1, "r²SCAN": 11}, "largest_force_ev_per_angstrom": 0.032, "relaxed_positions_of_atoms_that_moved_over_0.15_angstrom": {"N63": [5.08, 6.2, 5.24], "N107": [1.5, 5.73, 4.91]}}, {"charge": "−2", "unpaired_electrons": 1, "carriers": "on or beside the defect", "lowest_of_the_charges_tried_at_fermi_levels": "above 3.23 eV", "formation_energy_in_r2scan_ev": 8.08, "correction_included_in_hse06_ev": 0.62, "bonds_of_the_added_Ni": "N at 2.00, N at 2.02, N at 2.09, N at 2.23 Å", "atoms_with_most_spin": [{"atom": "Ni108", "spin": 1.23}, {"atom": "Al49", "spin": -0.14, "from_the_added_atom_angstrom": 2.6, "bonds": "N at 1.83, N at 1.98, N at 2.04, N at 2.13 Å"}], "other_minima": [{"uncorrected_energy_over_this_in_hse06_ev": 0.45, "unpaired_electrons": 3, "carriers": "some trapped elsewhere in the film"}], "unpaired_electrons_tried_in_either_method": [1, 3], "starts": {"HSE06": 2, "r²SCAN": 12}, "largest_force_ev_per_angstrom": 0.011, "relaxed_positions_of_atoms_that_moved_over_0.15_angstrom": {"Al31": [3.18, 8.16, 7.96], "Al41": [3.49, 3.21, 6.54], "N63": [5.22, 6.31, 5.25], "N68": [2.4, 2.92, 5.12], "N107": [1.52, 5.69, 4.9], "Ni108": [3.32, 5.96, 5.76]}}]}